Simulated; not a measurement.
{"formula": "Ba11(CN2)2N6", "space_group": "P4_2/mnm", "property": "orbital make-up of the electronic states", "method": {"name": "r²SCAN, with Löwdin's projections of the states", "program": "our DFT code", "known_error": "In our tests on 61 crystals, our DFT code and VASP agreed within 0.05 eV on a centre and 1 point on a share nine times in ten, but another choice of orbitals often changes a share by 10 to 60% of itself, and typically moves a centre by 0.1 eV, or by 0.3 for an early metal's d and 0.7 for a metal's p."}, "notes": ["Our DFT code projects the states on free atoms' orbitals, made orthogonal by Löwdin's method, and our own script averages over energy, so counts and shares are approximate.", "A shell's centre is the mean energy of the middle 80% of its filled states, over all its element's atoms, and its marks are the means around their 10% and 90% points. Its count includes its share of the bonds, so a formally empty shell has one too.", "What a shell has below the lowest energy that is counted, as in the 2s bands of N, O and F, is left out, so its count can be short.", "Energies are from the valence-band top, and states are counted down to −12 eV, or −17 for Ba 5p. A shell may have gaps between its marks, so its centre is a mean and needn't be a level. Weight in a distant band can pull a mark far out, and the centre too.", "The shares of the highest filled and the lowest empty state are means over any states that are degenerate with them. Those within 0.3 eV can differ, since a flatter band nearby can outweigh that state.", "The empty d shell of Ba is projected on for the shares, and not for the counts.", "The d shell of Ba is wide enough to take in part of the neighbours' states, so its weight in the filled states can be too high.", "These states are calculated without spin–orbit coupling, which would split Ba 5p."], "caution": "Some of these results are doubtful; see the notes after them.", "structure": {"cell": {"a": 16.278, "c": 4.1}, "sites": [["Ba", "2a", 0, 0, 0], ["Ba", "4f", 0.175, 0.175, 0], ["Ba", "8i", 0.1184, 0.617, 0], ["Ba", "8i", 0.2914, 0.4812, 0], ["C", "4g", 0.1778, 0.8222, 0], ["N", "4g", 0.124, 0.876, 0], ["N", "4g", 0.2313, 0.7687, 0], ["N", "4g", 0.4039, 0.5961, 0], ["N", "8i", 0.0342, 0.3135, 0]], "relaxed_in": "r²SCAN", "starting_structure": "a calculated one from the Materials Project"}, "values": {"filled_shells": {"Ba 5p": {"electrons_per_atom": 5.9, "centre_eV": -13.06, "lower_mark_eV": -14.1, "upper_mark_eV": -11.8}, "C 2p": {"electrons_per_atom": 2.0, "centre_eV": -6.94, "lower_mark_eV": -7.0, "upper_mark_eV": -6.7}, "N 2p": {"electrons_per_atom": 4.4, "centre_eV": -2.12, "lower_mark_eV": -6.9, "upper_mark_eV": -0.5}}, "shares_within_0.3_eV_of_the_valence_band_top_percent": {"N 2p": 79, "Ba 5d": 10, "the rest": 10}, "shares_within_0.3_eV_of_the_conduction_band_bottom_percent": {"Ba 5d": 45, "N 2p": 8, "C 2p": 1, "the rest": 46}, "shares_of_the_highest_filled_state_percent": {"N 2p": 82, "Ba 5d": 7, "the rest": 11}, "shares_of_the_lowest_empty_state_percent": {"Ba 5d": 37, "N 2p": 6, "the rest": 57}}, "ground_state": {"method": "r²SCAN", "program": "our DFT code", "energy_above_hull_meV_per_atom": 29, "magnetic_order": "none"}, "notes_on_the_results": {"notes": ["The highest energy at which Ba 5p holds most of the states is −12.46 eV, and the next band begins 0.90 eV above that.", "The rest of the states lies in shells that aren't named, such as most elements' outer s, or in no orbital, as between the atoms. At the conduction-band bottom it is so large that the named shells are a poor description. Most metals' empty p shells aren't projected on, so their neighbours' counts and shares take in part of that weight.", "The remaining notes are on the crystal's structure and ground state.", "At its size, the gap in r²SCAN is typically 20 to 40% too narrow, by our tests, and can be under half the real one."]}, "run_times": {"this_property": ["Our DFT code, r²SCAN single point with density of states, 2 runs (46 atoms, 63 k-points, 224-point k-mesh for the density of states): 3.1 to 3.5 min each on 16 vCPUs (AMD EPYC).", "Of these, the runs added for the analysis of the shells (methods run: r²SCAN) used 56 vCPU-minutes.", "Of these, the runs added for the analysis of the band edges (methods run: r²SCAN) used 49 vCPU-minutes.", "A calculation may also rest on runs that weren't added for it."]}}